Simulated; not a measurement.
{"formula": "In6IBr5", "space_group": "C2/m", "property": "orbital make-up of the electronic states", "method": {"name": "r²SCAN+rVV10, with Löwdin's projections of the states", "program": "our DFT code", "known_error": "In our tests on 61 crystals, our DFT code and VASP agreed within 0.05 eV on a centre and 1 point on a share nine times in ten, but another choice of orbitals often changes a share by 10 to 60% of itself, and typically moves a centre by 0.1 eV, or by 0.3 for an early metal's d and 0.7 for a metal's p."}, "notes": ["Our DFT code projects the states on free atoms' orbitals, made orthogonal by Löwdin's method, and our own script averages over energy, so counts and shares are approximate.", "A shell's centre is the mean energy of the middle 80% of its filled states, over all its element's atoms, and its marks are the means around their 10% and 90% points. Its count includes its share of the bonds, so a formally empty shell has one too.", "Energies are from the valence-band top, and states are counted down to −17 eV. A shell may have gaps between its marks, so its centre is a mean and needn't be a level. Weight in a distant band can pull a mark far out, and the centre too.", "The shares of the highest filled and the lowest empty state are means over any states that are degenerate with them. Those within 0.3 eV can differ, since a flatter band nearby can outweigh that state.", "The rest of the states lies in shells that aren't named, such as most elements' outer s, or in no orbital, as between the atoms.", "These states are calculated without spin–orbit coupling, which would split Br 4p, I 5p and In 5p."], "caution": "The crystal's structure or ground state is in some doubt; see the notes after the results.", "structure": {"cell": {"a": 7.282, "b": 15.472, "c": 8.022, "beta": 115.71}, "sites": [["In", "4i", 0.3015, 0, 0.7777], ["In", "8j", 0.2195, 0.3277, 0.7214], ["I", "2a", 0, 0, 0], ["Br", "2d", 0, 0.5, 0.5], ["Br", "4g", 0, 0.3072, 0], ["Br", "4h", 0, 0.1321, 0.5]], "relaxed_in": "r²SCAN+rVV10", "starting_structure": "a calculated one from the Alexandria database"}, "values": {"filled_shells": {"In 5s": {"electrons_per_atom": 1.8, "centre_eV": -3.49, "lower_mark_eV": -5.8, "upper_mark_eV": -1.0}, "In 5p": {"electrons_per_atom": 1.0, "centre_eV": null, "lower_mark_eV": null, "upper_mark_eV": -1.8}, "I 5p": {"electrons_per_atom": 5.2, "centre_eV": -2.92, "lower_mark_eV": -4.8, "upper_mark_eV": -1.5}, "Br 4p": {"electrons_per_atom": 5.3, "centre_eV": -3.42, "lower_mark_eV": -5.3, "upper_mark_eV": -1.6}}, "shares_within_0.3_eV_of_the_valence_band_top_percent": {"In 5s": 52, "Br 4p": 33, "I 5p": 9, "In 5p": 5, "the rest": 1}, "shares_within_0.3_eV_of_the_conduction_band_bottom_percent": {"In 5p": 77, "In 5s": 8, "Br 4p": 4, "I 5p": 1, "the rest": 11}, "shares_of_the_highest_filled_state_percent": {"In 5s": 54, "Br 4p": 37, "I 5p": 8, "In 5p": 1, "the rest": 1}, "shares_of_the_lowest_empty_state_percent": {"In 5p": 80, "In 5s": 7, "Br 4p": 1, "the rest": 11}}, "ground_state": {"method": "r²SCAN+rVV10", "program": "our DFT code", "energy_above_hull_meV_per_atom": 63, "magnetic_order": "none"}, "notes_on_the_results": {"notes": ["Part of In 5p lies far down, among the s bands, which pull its lower mark down to −15.1 eV, and can pull its centre too, which comes out at −4.91 eV, so neither is given as a value.", "The remaining notes are on the crystal's structure and ground state.", "The crystal's relaxation moved far from the starting structure.", "At its size, the gap in r²SCAN+rVV10 is typically 20 to 40% too narrow, by our tests, and can be under half the real one."]}, "run_times": {"this_property": ["Our DFT code, r²SCAN+rVV10 single point with density of states (12 atoms, 100 k-points, 648-point k-mesh for the density of states): 73 s on 16 vCPUs (Intel Xeon)."]}}